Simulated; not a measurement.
{"formula": "CaVSi2O6", "space_group": "C2/c", "property": "electric field gradients and quadrupole couplings", "method": {"name": "r²SCAN+U (U = 1 eV on V)", "program": "dft", "known_error": "In our tests on 74 crystals, none a known magnet or with a U, 83 quadrupole couplings lay typically 10% from the measured ones, but small ones can be far off, and in four salts with nearly degenerate d orbitals Fe's Mössbauer splittings were mostly 1.6 to 3 times too large."}, "notes": ["The gradients are for atoms at rest. Vzz is the tensor's principal value of largest size. A coupling is the size of eQVzz/h, for the isotope's tabulated quadrupole moment Q (Stone, IAEA, INDC(NDS)-0833, 2021). A site's number counts its element's sites in the structure's order.", "The gradients are those of the magnetic state, whose order, uneven filling of the orbitals or slight distortion can give a site a gradient or an asymmetry that the structure's symmetry forbids. Where it makes a site's atoms differ, the largest is given. An NQR line leaves out the hyperfine field of that order, which would split it.", "The remaining notes are on the crystal's structure and ground state.", "In our tests on oxides, the gap in r²SCAN with a U missed measured ones by 0.5 eV on average, and was about as often too wide as too narrow.", "r²SCAN+U can choose the wrong magnetic order, or give one to a crystal that really has none."], "caution": "Some of these results are doubtful; see the notes after them.", "structure": {"cell": {"a": 9.926, "b": 9.01, "c": 5.236, "beta": 104.89}, "sites": [["Ca", "4e", 0, 0.2005, 0.25], ["V", "4e", 0, 0.5881, 0.25], ["Si", "8f", 0.2109, 0.0933, 0.7666], ["O", "8f", 0.1218, 0.4082, 0.1519], ["O", "8f", 0.1364, 0.2472, 0.6746], ["O", "8f", 0.1496, 0.02, 0.0068]], "relaxed_in": "r²SCAN+U (U = 1 eV on V)", "starting_structure": "a calculated one from the Materials Project"}, "values": {"sites": {"Ca": {"Vzz_1e21_V_per_m2": -3.92, "asymmetry": 0.93, "isotope": "43Ca", "quadrupole_coupling_size_MHz": 3.87, "highest_NQR_line_MHz": 0.752}, "V": {"Vzz_1e21_V_per_m2": 0.72, "asymmetry": 0.54, "Vzz_axis": "along c", "isotope": "51V", "quadrupole_coupling_size_MHz": 0.903, "highest_NQR_line_MHz": 0.187}, "Si": {"Vzz_1e21_V_per_m2": -4.54, "asymmetry": 0.5}, "O1": {"Vzz_1e21_V_per_m2": 5.05, "asymmetry": 0.31, "isotope": "17O", "quadrupole_coupling_size_MHz": 3.13, "highest_NQR_line_MHz": 0.92}, "O2": {"Vzz_1e21_V_per_m2": 5.41, "asymmetry": 0.05, "isotope": "17O", "quadrupole_coupling_size_MHz": 3.35, "highest_NQR_line_MHz": 1.0}, "O3": {"Vzz_1e21_V_per_m2": 7.79, "asymmetry": 0.25, "isotope": "17O", "quadrupole_coupling_size_MHz": 4.82, "highest_NQR_line_MHz": 1.43}}}, "ground_state": {"method": "r²SCAN+U", "program": "dft", "energy_above_hull_meV_per_atom": 0, "magnetic_order": "antiferromagnetic"}, "notes_on_the_results": {"notes": ["By Löwdin's projections, V's d orbitals hold 3.57 electrons, and dxy + dx²−y² − (dxz + dyz)/2 − dz² is −0.04, with z along the axis of Vzz. These counts move charge from anions to cations, so they compare only between sites with like neighbours, and to about 0.03 electron. A positive imbalance makes Vzz more positive, but uneven p orbitals, which aren't counted, often outweigh it.", "Where the asymmetry is near 1, Vzz's sign and axis say little."]}, "run_times": {"this_property": ["r²SCAN+U single point with electric field gradients (20 atoms, 180 k-points, spin-polarised): 27 s on 16 vCPUs (AMD EPYC).", "r²SCAN+U single point (20 atoms, 180 k-points, spin-polarised): 38 s on 16 vCPUs (AMD EPYC).", "Together these used 17 vCPU-minutes."]}}